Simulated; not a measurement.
{"formula": "Am2Ti3O8", "space_group": "C2/m", "property": "orbital make-up of the electronic states", "method": {"name": "r²SCAN+U (U = 1.4 eV on Ti), with Löwdin's projections of the states", "program": "our DFT code", "known_error": "In our tests on eleven compounds of Cr to Ni, VASP's U, which acts on other orbitals than our DFT code's, gave the d states 1 to 9 points more of the valence edge, in one made the lowest empty state another band's, and moved the d states' centre up by up to 0.4 eV and the anion's p down by up to 0.6 in the five where those were compared, while another choice of orbitals often changes a share by 10 to 60% of itself."}, "notes": ["Our DFT code projects the states on free atoms' orbitals, made orthogonal by Löwdin's method, and our own script averages over energy, so counts and shares are approximate.", "A shell's centre is the mean energy of the middle 80% of its filled states, over all its element's atoms, and its marks are the means around their 10% and 90% points. Its count includes its share of the bonds, so a formally empty shell has one too.", "What a shell has below the lowest energy that is counted, as in the 2s bands of N, O and F, is left out, so its count can be short.", "Energies are from the Fermi level, and states are counted down to −12 eV. A shell may have gaps between its marks, so its centre is a mean and needn't be a level. Weight in a distant band can pull a mark far out, and the centre too.", "The U lowers the filled states of the shell that it acts on and raises the empty ones, so these figures depend on its size.", "In reality the 5f states of Am are much changed by spin–orbit coupling and by correlation, which are left out, so their figures are only a rough guide.", "Densities of states are of both spins, and are converged to about 5%, except beside narrow peaks and in dips. Those at the Fermi level are averaged over about 0.1 eV, so beside a steep edge they take in its tail.", "The rest of the states lies in shells that aren't named, such as most elements' outer s, or in no orbital, as between the atoms. Most metals' empty p shells aren't projected on, so their neighbours' counts and shares take in part of that weight.", "The d shell of Am is wide enough to take in part of the neighbours' states, so its weight in the filled states and at the Fermi level can be too high.", "The remaining notes are on the crystal's structure and ground state.", "Nearly all the compounds of Am from which the hull is built are copies of like elements' compounds, so a missing competing phase is likelier than usual.", "A partly filled 5f shell has several states in r²SCAN, and a calculation can end in one that is up to 0.1 eV per atom above the lowest, with another gap and another ranking of the magnetic orders. In our tests against measurement, r²SCAN bound trivalent americium too weakly, by about 0.8 eV for each Am atom, and tetravalent by 0.4. So it can make americium divalent where it really isn't.", "The ground state's moments on americium are the spins alone, without the orbital moments that spin–orbit coupling brings. In trivalent americium, the usual kind, the orbital moment cancels the spin, so americium may really have no moment.", "r²SCAN puts the filled 5f levels of americium too high and the empty ones too low, which can close a gap, and then makes its magnetic order unreliable.", "r²SCAN+U can choose the wrong magnetic order, or give one to a crystal that really has none."], "caution": "The crystal's structure or ground state is in some doubt; see the notes after the results.", "structure": {"cell": {"a": 11.391, "b": 6.17, "c": 5.156, "beta": 110.5}, "sites": [["Am", "4i", 0.2774, 0, 0.8311], ["Ti", "2a", 0, 0, 0], ["Ti", "4h", 0, 0.2635, 0.5], ["O", "4i", 0.0959, 0, 0.4023], ["O", "4i", 0.3957, 0, 0.5388], ["O", "8j", 0.1033, 0.2187, 0.8961]], "relaxed_in": "r²SCAN+U (U = 1.4 eV on Ti)", "starting_structure": "a guess, made by putting other elements into another crystal's structure, with its cell estimated from like compounds, by learned potentials and a fit to DFT's volumes"}, "values": {"filled_shells": {"Am 6d": {"electrons_per_atom": 1.0, "centre_eV": -5.91, "lower_mark_eV": -7.2, "upper_mark_eV": -3.1}, "Am 5f": {"electrons_per_atom": 6.6, "centre_eV": -0.41, "lower_mark_eV": -1.4, "upper_mark_eV": -0.2}, "Ti 3d": {"electrons_per_atom": 2.0, "centre_eV": -5.71, "lower_mark_eV": -7.2, "upper_mark_eV": -1.0}, "O 2p": {"electrons_per_atom": 4.9, "centre_eV": -5.53, "lower_mark_eV": -7.0, "upper_mark_eV": -4.1}}, "states_at_the_fermi_level_per_eV_per_atom": 0.18, "mean_states_per_eV_per_atom_in_ranges_from_the_fermi_level": {"−1.5 to 0 eV": 0.72, "−0.3 to 0 eV": 1.09, "0 to 0.3 eV": 0.27, "0 to 1.5 eV": 0.8}, "shares_at_the_fermi_level_percent": {"Am 5f": 78, "Ti 3d": 14, "O 2p": 6, "Am 6d": 1, "the rest": 1}, "states_at_the_fermi_level_per_eV_per_atom_of_its_element": {"Am 6d": 0.017, "Am 5f": 0.9, "Ti 3d": 0.11, "O 2p": 0.016}}, "ground_state": {"method": "r²SCAN+U", "program": "our DFT code", "energy_above_hull_meV_per_atom": 26, "magnetic_order": "ferromagnetic"}, "notes_on_the_results": {"notes": ["Within 1.5 eV of the Fermi level the density of states, per eV and atom and averaged over about 0.1 eV, is highest (2.06) at −0.40 eV. It stays above half of that from −0.68 to −0.12 eV. Unaveraged, it is under 0.002, as in a gap or a very light band, from about −3.67 to −0.97 eV.", "The remaining notes are on the crystal's structure and ground state.", "The electrons with a U may settle in several states, and this is the lowest that a search found in this cell.", "The crystal comes out as a metal with its U, which suits insulators: a U favours moments, and an order of charges or orbitals that would open a gap can be missed.", "Spin–orbit coupling takes the ground state's density of states at the Fermi level from 0.18 to 0.52 per eV per atom. So large a change may come from a sharp peak, and is then unreliable."]}, "run_times": {"this_property": ["Our DFT code, r²SCAN+U single point with density of states (13 atoms, 392 k-points, 2,016-point k-mesh for the density of states, spin-polarised): 3.2 min on 16 vCPUs (Intel Xeon)."]}}